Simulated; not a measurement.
{"series": "Hyperfine couplings: added H atoms in amorphous In–Ga–Zn oxide (In:Ga:Zn = 4:2:3)", "what_changes": "the site", "about": "These values are gathered from the members' own records, and the series may have further members that aren't given here. A pair of members is compared in the methods that have both. The methods disagree on it if two put it in opposite orders, each by more than any stated margin, and it's otherwise too close to tell if one is within that margin. Signs are counted likewise. A percentage is null where the mean size is within the margin. Agreement between methods doesn't show that they're right.", "quantities": [{"quantity": "the standard deviation of the whole ESR pattern at charge 0 (with a neutral H atom or a hole on O), in mT", "methods_and_checks": ["Plane-wave PAW DFT in VASP 6.6.1, with the potentials In_d, Ga_d_GW, Zn, O and H, at 450 eV, in a periodic amorphous cell of about 72 metal atoms, made self-consistent at the one k-point (¼, ¼, ¼). Each run begins with a rough one in PBEsol, which in a charged cell gives a BRMIX warning, as it starts from neutral atoms. Every run is a single point at a structure that r²SCAN relaxed in our DFT code, in a cell that a learned potential had quenched. A defect's structure is a minimum from a search about one site. It needn't be the lowest there, nor its charge the stable one. The cell has one defect for about 100 O, and a uniform background cancels any charge. Its O are matched to the perfect film's by the least movement, which also names any vacant site, and a distance from the defect is from the nearest of that site and its H. r²SCAN and LAK are meta-GGAs, and HSE06 is a screened hybrid. A hyperfine coupling, as ESR or ENDOR sees it, is between the cell's one unpaired electron and a nucleus, with the atoms at rest, scalar relativity and no spin–orbit coupling. It has an isotropic (Fermi contact) part and a dipolar one, and its principal values include both. The core's polarisation is included for O, and left out for the metals. The nuclear g-factors are 5.586 for ¹H, −0.758 for ¹⁷O, 1.231 for ¹¹⁵In, 1.344 for ⁶⁹Ga and 0.350 for ⁶⁷Zn, from PySCF's table. An atom's spin is that within its own sphere, so the atoms' spins add up to less than one, and H's small sphere holds only about 37% of a neutral H atom's. The spread is the share of the atoms over which the spin lies, by the participation ratio of their spins' sizes. The pattern's standard deviation is that in field of all the ESR lines together, resolved splittings included, from the couplings of all the cell's In, Ga and H, taken as those isotopes, over all directions, at a g of 2 and in a much greater field. It isn't one line's width, and where one nucleus gives most of it, ESR may see separate lines. In, Ga and Zn count as bonded to O within 2.65, 2.35 and 2.5 Å, and to H within 2.45, 2.2 and 2.25, and H to O within 1.3. Such a form is almost never the stable one, and many sites have none. Of about 2,100, 99% lay over the mean of the two neighbouring charges in HSE06, and a neutral H atom by 1.7 to 3.2 eV. In eight small radicals in r²SCAN, each element's largest principal values were on average within 3% of those of PySCF with all electrons. In another, whose spin lies in a p orbital of O, r²SCAN's isotropic part there was 50% too large, and HSE06's 4%. At a Zn with spin in its d shell, the core's term that is left out can exceed the isotropic coupling. In six defects' cells in r²SCAN, four k-points moved the largest isotropic coupling by at most 3%, though in three the gap closed, so a larger cell, which wasn't tried, might not hold the electron so. LAK's and HSE06's values are at r²SCAN's structure, and would differ at their own. No second code has repeated a film. Against the largest principal values at ten nuclei, of interstitial Zn in ZnSe, H in CaF₂, muonium in MgO and the radicals ZnH, GaO and InO, HSE06's median miss was 5%, with eight within 30%, which passes our bars of 15% and three quarters. r²SCAN's was 5%, and LAK's 6%. But the only Ga and In among them, in GaO and InO, were 46 and 68% too small in HSE06, 30 and 44% in r²SCAN, and 10 and 12% in LAK. We found no measured coupling of a vacancy, or in a film."], "members": [{"member": "cell 1, site 120", "note": "Its form relaxes to another structure in HSE06, and ionises.", "r²SCAN": 16.9, "LAK": 15.7, "HSE06": 19.6}, {"member": "cell 1, site 121", "note": "Its form relaxes to another structure in HSE06, and ionises.", "r²SCAN": 20.0, "LAK": 20.5, "HSE06": 20.1}, {"member": "cell 1, site 167", "r²SCAN": 25.8, "LAK": 25.5, "HSE06": 26.0}, {"member": "cell 5, site 72", "note": "Its form relaxes to another structure in HSE06, and ionises.", "r²SCAN": 20.2, "LAK": 20.1, "HSE06": 21.8}], "agreement": {"margin": 1.0, "all methods": {"on_each_member's_sign": {"agree": 4, "disagree": 0}, "on_each_pair's_order": {"agree": 4, "disagree": 0, "too_close_to_tell": 2}}, "LAK against r²SCAN": {"on_each_member's_sign": {"agree": 4, "disagree": 0}, "on_each_pair's_order": {"agree": 5, "disagree": 0, "too_close_to_tell": 1}, "mean_difference": -0.275, "mean_absolute_difference_as_percent_of_the_mean_size": 2.5, "mean_absolute_difference_in_changes_between_members_as_percent_of_their_mean_size": 19.7}, "HSE06 against r²SCAN": {"on_each_member's_sign": {"agree": 4, "disagree": 0}, "on_each_pair's_order": {"agree": 4, "disagree": 0, "too_close_to_tell": 2}, "mean_difference": 1.15, "mean_absolute_difference_as_percent_of_the_mean_size": 5.5, "mean_absolute_difference_in_changes_between_members_as_percent_of_their_mean_size": 34.2}}}, {"quantity": "¹H's isotropic coupling at an H that isn't a hydroxyl's at charge 0 (with a neutral H atom or a hole on O), in MHz", "methods_and_checks": ["Plane-wave PAW DFT in VASP 6.6.1, with the potentials In_d, Ga_d_GW, Zn, O and H, at 450 eV, in a periodic amorphous cell of about 72 metal atoms, made self-consistent at the one k-point (¼, ¼, ¼). Each run begins with a rough one in PBEsol, which in a charged cell gives a BRMIX warning, as it starts from neutral atoms. Every run is a single point at a structure that r²SCAN relaxed in our DFT code, in a cell that a learned potential had quenched. A defect's structure is a minimum from a search about one site. It needn't be the lowest there, nor its charge the stable one. The cell has one defect for about 100 O, and a uniform background cancels any charge. Its O are matched to the perfect film's by the least movement, which also names any vacant site, and a distance from the defect is from the nearest of that site and its H. r²SCAN and LAK are meta-GGAs, and HSE06 is a screened hybrid. A hyperfine coupling, as ESR or ENDOR sees it, is between the cell's one unpaired electron and a nucleus, with the atoms at rest, scalar relativity and no spin–orbit coupling. It has an isotropic (Fermi contact) part and a dipolar one, and its principal values include both. The core's polarisation is included for O, and left out for the metals. The nuclear g-factors are 5.586 for ¹H, −0.758 for ¹⁷O, 1.231 for ¹¹⁵In, 1.344 for ⁶⁹Ga and 0.350 for ⁶⁷Zn, from PySCF's table. An atom's spin is that within its own sphere, so the atoms' spins add up to less than one, and H's small sphere holds only about 37% of a neutral H atom's. The spread is the share of the atoms over which the spin lies, by the participation ratio of their spins' sizes. The pattern's standard deviation is that in field of all the ESR lines together, resolved splittings included, from the couplings of all the cell's In, Ga and H, taken as those isotopes, over all directions, at a g of 2 and in a much greater field. It isn't one line's width, and where one nucleus gives most of it, ESR may see separate lines. In, Ga and Zn count as bonded to O within 2.65, 2.35 and 2.5 Å, and to H within 2.45, 2.2 and 2.25, and H to O within 1.3. Such a form is almost never the stable one, and many sites have none. Of about 2,100, 99% lay over the mean of the two neighbouring charges in HSE06, and a neutral H atom by 1.7 to 3.2 eV. In eight small radicals in r²SCAN, each element's largest principal values were on average within 3% of those of PySCF with all electrons. In another, whose spin lies in a p orbital of O, r²SCAN's isotropic part there was 50% too large, and HSE06's 4%. At a Zn with spin in its d shell, the core's term that is left out can exceed the isotropic coupling. In six defects' cells in r²SCAN, four k-points moved the largest isotropic coupling by at most 3%, though in three the gap closed, so a larger cell, which wasn't tried, might not hold the electron so. LAK's and HSE06's values are at r²SCAN's structure, and would differ at their own. No second code has repeated a film. Against the largest principal values at ten nuclei, of interstitial Zn in ZnSe, H in CaF₂, muonium in MgO and the radicals ZnH, GaO and InO, HSE06's median miss was 5%, with eight within 30%, which passes our bars of 15% and three quarters. r²SCAN's was 5%, and LAK's 6%. But the only Ga and In among them, in GaO and InO, were 46 and 68% too small in HSE06, 30 and 44% in r²SCAN, and 10 and 12% in LAK. We found no measured coupling of a vacancy, or in a film."], "members": [{"member": "cell 1, site 120, H 168 (InZn)", "note": "Its form relaxes to another structure in HSE06, and ionises.", "r²SCAN": 595.0, "LAK": 568.0, "HSE06": 691.0}, {"member": "cell 1, site 121, H 168 (Zn)", "note": "Its form relaxes to another structure in HSE06, and ionises.", "r²SCAN": 996.0, "LAK": 1002.0, "HSE06": 1035.0}, {"member": "cell 1, site 167, H 168 (In2)", "r²SCAN": 941.0, "LAK": 952.0, "HSE06": 954.0}, {"member": "cell 5, site 72, H 168 (InZn)", "note": "Its form relaxes to another structure in HSE06, and ionises.", "r²SCAN": 849.0, "LAK": 838.0, "HSE06": 940.0}], "agreement": {"margin": 10.0, "all methods": {"on_each_member's_sign": {"agree": 4, "disagree": 0}, "on_each_pair's_order": {"agree": 6, "disagree": 0}}, "LAK against r²SCAN": {"on_each_member's_sign": {"agree": 4, "disagree": 0}, "on_each_pair's_order": {"agree": 6, "disagree": 0}, "mean_difference": -5.25, "mean_absolute_difference_as_percent_of_the_mean_size": 1.6, "mean_absolute_difference_in_changes_between_members_as_percent_of_their_mean_size": 10.1}, "HSE06 against r²SCAN": {"on_each_member's_sign": {"agree": 4, "disagree": 0}, "on_each_pair's_order": {"agree": 6, "disagree": 0}, "mean_difference": 59.8, "mean_absolute_difference_as_percent_of_the_mean_size": 7.1, "mean_absolute_difference_in_changes_between_members_as_percent_of_their_mean_size": 23.2}}}, {"quantity": "⁶⁷Zn's isotropic coupling at the metal with the most spin at charge 0 (with a neutral H atom or a hole on O), in MHz", "methods_and_checks": ["Plane-wave PAW DFT in VASP 6.6.1, with the potentials In_d, Ga_d_GW, Zn, O and H, at 450 eV, in a periodic amorphous cell of about 72 metal atoms, made self-consistent at the one k-point (¼, ¼, ¼). Each run begins with a rough one in PBEsol, which in a charged cell gives a BRMIX warning, as it starts from neutral atoms. Every run is a single point at a structure that r²SCAN relaxed in our DFT code, in a cell that a learned potential had quenched. A defect's structure is a minimum from a search about one site. It needn't be the lowest there, nor its charge the stable one. The cell has one defect for about 100 O, and a uniform background cancels any charge. Its O are matched to the perfect film's by the least movement, which also names any vacant site, and a distance from the defect is from the nearest of that site and its H. r²SCAN and LAK are meta-GGAs, and HSE06 is a screened hybrid. A hyperfine coupling, as ESR or ENDOR sees it, is between the cell's one unpaired electron and a nucleus, with the atoms at rest, scalar relativity and no spin–orbit coupling. It has an isotropic (Fermi contact) part and a dipolar one, and its principal values include both. The core's polarisation is included for O, and left out for the metals. The nuclear g-factors are 5.586 for ¹H, −0.758 for ¹⁷O, 1.231 for ¹¹⁵In, 1.344 for ⁶⁹Ga and 0.350 for ⁶⁷Zn, from PySCF's table. An atom's spin is that within its own sphere, so the atoms' spins add up to less than one, and H's small sphere holds only about 37% of a neutral H atom's. The spread is the share of the atoms over which the spin lies, by the participation ratio of their spins' sizes. The pattern's standard deviation is that in field of all the ESR lines together, resolved splittings included, from the couplings of all the cell's In, Ga and H, taken as those isotopes, over all directions, at a g of 2 and in a much greater field. It isn't one line's width, and where one nucleus gives most of it, ESR may see separate lines. In, Ga and Zn count as bonded to O within 2.65, 2.35 and 2.5 Å, and to H within 2.45, 2.2 and 2.25, and H to O within 1.3. Such a form is almost never the stable one, and many sites have none. Of about 2,100, 99% lay over the mean of the two neighbouring charges in HSE06, and a neutral H atom by 1.7 to 3.2 eV. In eight small radicals in r²SCAN, each element's largest principal values were on average within 3% of those of PySCF with all electrons. In another, whose spin lies in a p orbital of O, r²SCAN's isotropic part there was 50% too large, and HSE06's 4%. At a Zn with spin in its d shell, the core's term that is left out can exceed the isotropic coupling. In six defects' cells in r²SCAN, four k-points moved the largest isotropic coupling by at most 3%, though in three the gap closed, so a larger cell, which wasn't tried, might not hold the electron so. LAK's and HSE06's values are at r²SCAN's structure, and would differ at their own. No second code has repeated a film. Against the largest principal values at ten nuclei, of interstitial Zn in ZnSe, H in CaF₂, muonium in MgO and the radicals ZnH, GaO and InO, HSE06's median miss was 5%, with eight within 30%, which passes our bars of 15% and three quarters. r²SCAN's was 5%, and LAK's 6%. But the only Ga and In among them, in GaO and InO, were 46 and 68% too small in HSE06, 30 and 44% in r²SCAN, and 10 and 12% in LAK. We found no measured coupling of a vacancy, or in a film."], "members": [{"member": "cell 1, site 120, Zn 64 (4 O and 1 H)", "note": "Its form relaxes to another structure in HSE06, and ionises.", "r²SCAN": -55.0, "LAK": -53.0, "HSE06": -65.0}, {"member": "cell 1, site 121, Zn 66 (4 O and 1 H)", "note": "Its form relaxes to another structure in HSE06, and ionises.", "r²SCAN": 14.0, "LAK": 11.0, "HSE06": 20.0}, {"member": "cell 5, site 72, Zn 66 (4 O and 1 H)", "note": "Its form relaxes to another structure in HSE06, and ionises.", "r²SCAN": -83.0, "LAK": -84.0, "HSE06": -80.0}], "agreement": {"margin": 10.0, "all methods": {"on_each_member's_sign": {"agree": 3, "disagree": 0}, "on_each_pair's_order": {"agree": 3, "disagree": 0}}, "LAK against r²SCAN": {"on_each_member's_sign": {"agree": 3, "disagree": 0}, "on_each_pair's_order": {"agree": 3, "disagree": 0}, "mean_difference": -0.667, "mean_absolute_difference_as_percent_of_the_mean_size": 3.9, "mean_absolute_difference_in_changes_between_members_as_percent_of_their_mean_size": 5.2}, "HSE06 against r²SCAN": {"on_each_member's_sign": {"agree": 3, "disagree": 0}, "on_each_pair's_order": {"agree": 3, "disagree": 0}, "mean_difference": -0.333, "mean_absolute_difference_as_percent_of_the_mean_size": 12.5, "mean_absolute_difference_in_changes_between_members_as_percent_of_their_mean_size": 16.5}}}]}